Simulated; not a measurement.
{"formula": "La2AsS", "space_group": "R-3m", "property": "electric field gradients and quadrupole couplings", "method": {"name": "r²SCAN+rVV10", "program": "dft", "known_error": "In our tests on 74 crystals, 83 quadrupole couplings of various elements lay typically 10% from the measured ones, and within 25% four times in five, though small ones can be far off."}, "notes": ["The gradients are for atoms at rest. Vzz is the tensor's principal value of largest size. A coupling is the size of eQVzz/h, for the isotope's tabulated quadrupole moment Q (Stone, IAEA, INDC(NDS)-0833, 2021)."], "caution": "Some of these results are doubtful; see the notes after them.", "values": {"sites": {"La": {"Vzz_1e21_V_per_m2": 0.93, "asymmetry": 0.0, "isotope": "139La", "quadrupole_coupling_size_MHz": 4.65, "highest_NQR_line_MHz": 0.995}, "As": {"Vzz_1e21_V_per_m2": 1.22, "asymmetry": 0.0, "Vzz_axis": "along c", "isotope": "75As", "quadrupole_coupling_size_MHz": 9.19, "highest_NQR_line_MHz": 4.6}, "S": {"Vzz_1e21_V_per_m2": -0.81, "asymmetry": 0.0, "isotope": "33S", "quadrupole_coupling_size_MHz": 1.36, "highest_NQR_line_MHz": 0.679}}}, "structure": {"cell": {"a": 4.273, "c": 20.749}, "sites": [["La", "6c", 0, 0, 0.2493], ["As", "3a", 0, 0, 0], ["S", "3b", 0, 0, 0.5]], "relaxed_in": "r²SCAN+rVV10", "starting_structure": "a calculated one from the Alexandria database"}, "ground_state": {"method": "r²SCAN+rVV10", "program": "dft", "energy_above_hull_meV_per_atom": 0, "magnetic_order": "none"}, "notes_on_the_results": {"notes": ["By Löwdin's projections, As's p orbital along the axis of Vzz holds 1.31 electrons, and the two across it 1.31 each on average. These counts move charge from anions to cations, so they compare only between sites with like neighbours, and to about 0.03 electron. In our tests an imbalance of under 0.2 electron followed the gradient poorly.", "At La and S, a coarser mesh of k-points may change the gradient by up to a quarter, or by 0.04 × 10²¹ V/m² where it is small."]}, "run_times": {"this_property": ["r²SCAN+rVV10 single point with electric field gradients, 2 runs (4 atoms): 11 s (4,000 k-points) and 15 s (8,788 k-points) on 16 vCPUs (AMD EPYC).", "r²SCAN+rVV10 single point (4 atoms, 2,048 k-points): 23 s on 4 vCPUs (AMD EPYC).", "Together these used 8.5 vCPU-minutes."]}}